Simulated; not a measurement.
{"formula": "TmIn3", "space_group": "Pm-3m", "property": "relaxed structure and ground state", "method": {"name": "SCAN", "program": "VASP 6.6.1", "in_general": "The crystal is relaxed with density functional theory in VASP, a plane-wave PAW code, using SCAN, a meta-GGA functional, with spin. DFT starts from a learned potential's guess (PET-MAD or PET-OMat) where that lies near the starting structure, and from the starting structure too where the guess goes far. A few collinear magnetic orders are tried wherever a moment survives, and the relaxation keeps the starting symmetry unless such an order lowers it. All this is at 0 K, for perfectly ordered crystals, without zero-point energy, spin–orbit coupling, a Hubbard U or long-range dispersion forces. VASP gives the energies, forces and stresses, and our own optimiser moves the atoms and the cell, with the stress corrected for the finite cutoff.", "caveats": ["Holding 4f in the core can leave false steps in formation energy against La and Lu, which keep it in the valence. We haven't measured them in SCAN. A frozen 4f shell overstates the lanthanides' contraction. In our r²SCAN tests against measured cells, insulators' volumes were typically 2% too large with Pr or Nd and 1 to 2% too small with Dy to Tm, against 0.5% too large with Y, La or Lu.", "Our PAW files hold the 4f electrons of Tm in the core, as those of a trivalent ion, so its 4f moments and levels are left out unless a method treats that shell by name."]}, "notes": ["Tm is calculated as trivalent, with its 4f electrons held in the core, so their moment and levels are left out.", "Holding 4f in the core can leave false steps in formation energy against La and Lu, which keep it in the valence. We haven't measured them in SCAN. A frozen 4f shell overstates the lanthanides' contraction. In our r²SCAN tests against measured cells, insulators' volumes were typically 2% too large with Pr or Nd and 1 to 2% too small with Dy to Tm, against 0.5% too large with Y, La or Lu."], "values": {"volume_Å3_per_atom": 23.54, "density_g_per_cm3": 9.06, "formation_energy_eV_per_atom": -0.517, "band_gap_eV": 0.0, "magnetic_order_without_4f_moments": "none"}, "structure": {"cell": {"a": 4.549}, "sites": [["Tm", "1a", 0, 0, 0], ["In", "3c", 0, 0.5, 0.5]], "relaxed_in": "SCAN", "starting_structure": "a measured one from the Crystallography Open Database", "before_relaxation": {"space_group": "Pm-3m", "cell": {"a": 4.549}, "sites": [["Tm", "1a", 0, 0, 0], ["In", "3c", 0, 0.5, 0.5]]}}, "measured": ["Measured at an unlisted temperature: a = 4.549 Å (Yatsenko et al., Journal of the Less-Common Metals 90, 95, 1983; COD 1539395). The relaxed volume is the same."], "notes_on_the_results": {"notes": ["Relaxed TmIn₃: space group Pm-3m, 4 atoms in the primitive cell, 23.54 Å³ per atom, 9.06 g/cm³", "Neighbours: Tm has 12 In at 3.22 Å [cuboctahedron]. In has 4 Tm at 3.22 Å and 8 In at 3.22 Å [cuboctahedron].", "Formation energy: −0.517 eV per atom, from hcp Tm (space group P6_3/mmc, with weak ferromagnetic 5d moments in SCAN) and tetragonal In (space group I4/mmm).", "Magnetism: no moments survive from a start with parallel spins. Tm's 4f moment is left out, since its 4f electrons are held in the core.", "Band gap (SCAN): none, so it is a metal. The density of states at the Fermi level, averaged over about 0.1 eV, is 0.45 per eV per atom."]}, "run_times": {"this_calculation": ["VASP, SCAN single point (4 atoms, 54 k-points, spin-polarised, light settings): 68 s on 4 vCPUs (Intel Xeon).", "The learned potential PET-OMat, finite-difference Hessian to precondition DFT's relaxation, 2 runs (4 atoms): 9 to 12 s each on 4 vCPUs (AMD EPYC).", "VASP, SCAN relaxation (4 atoms, 256 k-points, 3 steps): 2.8 min on 4 vCPUs (Intel Xeon).", "VASP, SCAN relaxation (4 atoms, 1,372 k-points, 3 steps): 1.8 min on 16 vCPUs (AMD EPYC).", "VASP, SCAN single point with band energies (4 atoms, 500 k-points, bands at 55 k-points): 2.5 min on 4 vCPUs (Intel Xeon).", "Together these used 55 vCPU-minutes."]}}